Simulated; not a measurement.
{"formula": "BaCu2CrS4", "space_group": "I222", "property": "band gap", "method": {"name": "HSE06, without phonons or spin–orbit coupling", "program": "dft", "known_error": "In our tests on 44 magnetic insulators of 3d metals, HSE06 missed the measured gap, mostly an edge of absorption, by 0.7 eV on average, and was usually too wide."}, "notes": ["Whether the gap is direct is judged in the zone of the magnetic cell, which is twice as large as the crystal's primitive cell and folds its bands.", "HSE06 can open a false gap in a magnetic chalcogenide, pnictide or intermetallic compound of V, Cr, Fe, Co or Ni that is really a metal, or make a real gap far too wide: in one of our tests three times the measured one.", "The remaining notes are on the crystal's structure and ground state.", "r²SCAN can choose the wrong magnetic order, or give one to a crystal that really has none."], "structure": {"cell": {"a": 6.002, "b": 7.379, "c": 8.155}, "sites": [["Ba", "2a", 0, 0, 0], ["Cu", "4j", 0, 0.5, 0.153], ["Cr", "2c", 0, 0, 0.5], ["S", "8k", 0.2066, 0.1713, 0.3378]], "relaxed_in": "r²SCAN", "starting_structure": "a calculated one from the Alexandria database"}, "values": {"band_gap_eV": 1.21, "gap_type": "indirect", "least_direct_gap_eV": 1.31}, "ground_state": {"method": "r²SCAN", "program": "dft", "energy_above_hull_meV_per_atom": 123, "band_gap_eV": 0.66, "magnetic_order": "antiferromagnetic"}, "run_times": {"this_property": ["HSE06 single point with band energies, 2 runs (16 atoms, 24 k-points, spin-polarised): 46 s (bands at 1 k-point) and 67 s (bands at 5 k-points) on 16 vCPUs (AMD EPYC)."]}}